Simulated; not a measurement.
{"formula": "Mo2BC", "space_group": "Cmcm", "property": "sound speeds, the Debye temperature, and rough estimates of the thermal conductivity", "method": {"name": "Christoffel's equation for sound, starting from the crystal as relaxed in r²SCAN+D3", "program": "dft", "run_in": "r²SCAN+D3", "by_quantity": ["Debye temperature, longitudinal speed of sound, transverse speed of sound: r²SCAN+D3, from the elastic constants"], "in_general": "The elastic constants, from strained cells in the ground state's own method, give the speeds and the Debye temperature. Cahill's model gives the conductivity of a glass, and Slack's formula a rough one for the crystal, with no scattering calculated and the anharmonicity guessed from Poisson's ratio. In our test on 51 measured crystals, with r²SCAN's elastic constants, Slack's was typically off by a factor of 2.6, either way. The ground state's own program gives the stresses. Our own scripts fit the elastic constants to them, and apply the published formulas."}, "structure": {"cell": {"a": 3.087, "b": 17.345, "c": 3.054}, "sites": [["Mo", "4c", 0, 0.0718, 0.25], ["Mo", "4c", 0, 0.3155, 0.25], ["B", "4c", 0, 0.4715, 0.25], ["C", "4c", 0, 0.1916, 0.25]], "relaxed_in": "r²SCAN+D3", "starting_structure": "a calculated one from the Materials Project"}, "values": {"longitudinal_sound_speed_of_a_polycrystal_in_km/s": 8.37, "shear_sound_speed_of_a_polycrystal_in_km/s": 4.82, "Debye_mean_of_the_sound_speeds_in_km/s": 5.33, "highest_sound_speed_in_any_direction_in_km/s": 8.87, "lowest_sound_speed_in_any_direction_in_km/s": 4.53, "acoustic_impedance_of_a_polycrystal_in_MRayl": 73.0, "Debye_temperature_from_the_elastic_constants_in_K": 732, "least_lattice_thermal_conductivity_at_300_K_by_Cahill's_model_in_W/(m_K)": 1.53, "lattice_thermal_conductivity_at_300_K_by_Slack's_formula_in_W/(m_K)": null}, "notes_on_the_results": {"notes": ["Sound, from the elastic constants by the DFT code's r²SCAN+D3: in a polycrystal 8.37 km/s lengthwise and 4.82 in shear, from a bulk modulus of 342 GPa, a shear modulus of 202 GPa and a density of 8.72 g/cm³. Its acoustic impedance is 73.0 MRayl.", "The three waves' speeds in km/s are 8.10, 5.65 and 4.65 along a; 8.29, 4.65 and 4.59 along b; 8.31, 5.65 and 4.59 along c. Over all directions they range from 4.53 to 8.87.", "Debye temperature: 732 K, from a mean speed of 5.33 km/s, which is over the single crystal's directions and weights the slowest waves most.", "Cahill's model gives 1.53 W/(m K) at 300 K for the conductivity that its lattice would have as a glass, which is roughly the least that it could have.", "In r²SCAN+D3 it is a metal, whose electrons carry and scatter heat, so Slack's estimate is left out."]}, "run_times": {"this_calculation": ["r²SCAN+D3 relaxation in a fixed cell for the elastic constants, 6 runs (8 atoms, 22×22×22 k-mesh): from 2.1 min (4 steps) to 5.1 min (5 steps) on 16 vCPUs, summing to 20 min."]}}